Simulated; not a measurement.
{"series": "Ions by the loss of OH from AlMeₙ(OH), in the gas", "what_changes": "the number of Me ligands, n", "about": "These values are gathered from the members' own records, and the series may have further members that aren't given here. A pair of members is compared in the methods that have both. The methods disagree on it if two put it in opposite orders, each by more than any stated margin, and it's otherwise too close to tell if one is within that margin. Signs are counted likewise. A percentage is null where the mean size is within the margin. Agreement between methods doesn't show that they're right.", "quantities": [{"quantity": "the threshold at 0 K of dissociative attachment, with the electron on what is lost, in eV", "methods_and_checks": ["A threshold is the least energy that an electron has to bring for the parts at rest, with no barrier or resonance calculated, and a negative one means that the step gives out energy. Single points in PySCF, in a triple-zeta basis with diffuse functions (quadruple zeta for CCSD(T)), on ωB97X-D3(BJ) structures, with a shared spin–orbit shift and, unless the value is vertical, zero-point energy. A member may never have been made. Each ion has the lowest form that any start reached. Other isomers weren't searched for, and may lie lower. Thresholds of attachment aren't checked against measurements."], "members": [{"member": "e⁻ + Al(OH) → Al + OH⁻", "ωB97M-V": 3.97, "PBE0-D3(BJ)": 3.82, "r²SCAN-D4": 3.84, "B2GP-PLYP-D3(BJ)": 3.84, "CCSD(T)": 3.84}, {"member": "e⁻ + AlMe(OH) → AlMe + OH⁻", "ωB97M-V": 2.12, "PBE0-D3(BJ)": 2.39, "r²SCAN-D4": 2.57, "B2GP-PLYP-D3(BJ)": 2.26, "CCSD(T)": 2.17}, {"member": "e⁻ + AlMe2(OH) → AlMe2 + OH⁻", "ωB97M-V": 3.97, "PBE0-D3(BJ)": 3.79, "r²SCAN-D4": 3.8, "B2GP-PLYP-D3(BJ)": 3.86, "CCSD(T)": 3.88}], "agreement": {"margin": 0.05, "all methods": {"on_each_member's_sign": {"agree": 3, "disagree": 0}, "on_each_pair's_order": {"agree": 2, "disagree": 0, "too_close_to_tell": 1}}, "PBE0-D3(BJ) against ωB97M-V": {"on_each_member's_sign": {"agree": 3, "disagree": 0}, "on_each_pair's_order": {"agree": 2, "disagree": 0, "too_close_to_tell": 1}, "mean_difference": -0.02, "mean_absolute_difference_as_percent_of_the_mean_size": 6.0, "mean_absolute_difference_in_changes_between_members_as_percent_of_their_mean_size": 24.3}, "r²SCAN-D4 against ωB97M-V": {"on_each_member's_sign": {"agree": 3, "disagree": 0}, "on_each_pair's_order": {"agree": 2, "disagree": 0, "too_close_to_tell": 1}, "mean_difference": 0.05, "mean_absolute_difference_as_percent_of_the_mean_size": 7.5, "mean_absolute_difference_in_changes_between_members_as_percent_of_their_mean_size": 33.5}, "B2GP-PLYP-D3(BJ) against ωB97M-V": {"on_each_member's_sign": {"agree": 3, "disagree": 0}, "on_each_pair's_order": {"agree": 2, "disagree": 0, "too_close_to_tell": 1}, "mean_difference": -0.0333, "mean_absolute_difference_as_percent_of_the_mean_size": 3.8, "mean_absolute_difference_in_changes_between_members_as_percent_of_their_mean_size": 14.6}, "CCSD(T) against ωB97M-V": {"on_each_member's_sign": {"agree": 3, "disagree": 0}, "on_each_pair's_order": {"agree": 2, "disagree": 0, "too_close_to_tell": 1}, "mean_difference": -0.0567, "mean_absolute_difference_as_percent_of_the_mean_size": 2.7, "mean_absolute_difference_in_changes_between_members_as_percent_of_their_mean_size": 9.7}}}, {"quantity": "the threshold at 0 K of dissociative ionisation, in eV", "methods_and_checks": ["A threshold is the least energy that an electron has to bring for the parts at rest, with no barrier or resonance calculated, and a negative one means that the step gives out energy. Single points in PySCF, in a triple-zeta basis with diffuse functions (quadruple zeta for CCSD(T)), on ωB97X-D3(BJ) structures, with a shared spin–orbit shift and, unless the value is vertical, zero-point energy. A member may never have been made. Each ion has the lowest form that any start reached. Other isomers weren't searched for, and may lie lower. The check that follows covers only the members that are marked as within it. On 16 measured thresholds of dissociative ionisation (of halomethanes, three hydrides and three carbonyls), ωB97M-V is off by a mean of 0.25 eV (2.1%), which passes the limit of 3% that was set beforehand, as do its trends."], "members": [{"member": "e⁻ + Al(OH) → Al⁺ + OH + 2 e⁻", "ωB97M-V": 11.34, "PBE0-D3(BJ)": 11.48, "r²SCAN-D4": 11.61, "B2GP-PLYP-D3(BJ)": 11.46, "CCSD(T)": 11.59}, {"member": "e⁻ + AlMe(OH) → AlMe⁺ + OH + 2 e⁻", "ωB97M-V": 11.56, "PBE0-D3(BJ)": 11.62, "r²SCAN-D4": 11.74, "B2GP-PLYP-D3(BJ)": 11.68, "CCSD(T)": 11.8}, {"member": "e⁻ + AlMe2(OH) → AlMe2⁺ + OH + 2 e⁻", "ωB97M-V": 11.67, "PBE0-D3(BJ)": 11.57, "r²SCAN-D4": 11.68, "B2GP-PLYP-D3(BJ)": 11.7, "CCSD(T)": 11.83}], "agreement": {"margin": 0.05, "all methods": {"on_each_member's_sign": {"agree": 3, "disagree": 0}, "on_each_pair's_order": {"agree": 2, "disagree": 1}}, "PBE0-D3(BJ) against ωB97M-V": {"on_each_member's_sign": {"agree": 3, "disagree": 0}, "on_each_pair's_order": {"agree": 2, "disagree": 0, "too_close_to_tell": 1}, "mean_difference": 0.0333, "mean_absolute_difference_as_percent_of_the_mean_size": 0.9, "mean_absolute_difference_in_changes_between_members_as_percent_of_their_mean_size": 72.7}, "r²SCAN-D4 against ωB97M-V": {"on_each_member's_sign": {"agree": 3, "disagree": 0}, "on_each_pair's_order": {"agree": 2, "disagree": 1}, "mean_difference": 0.153, "mean_absolute_difference_as_percent_of_the_mean_size": 1.3, "mean_absolute_difference_in_changes_between_members_as_percent_of_their_mean_size": 78.8}, "B2GP-PLYP-D3(BJ) against ωB97M-V": {"on_each_member's_sign": {"agree": 3, "disagree": 0}, "on_each_pair's_order": {"agree": 2, "disagree": 0, "too_close_to_tell": 1}, "mean_difference": 0.09, "mean_absolute_difference_as_percent_of_the_mean_size": 0.8, "mean_absolute_difference_in_changes_between_members_as_percent_of_their_mean_size": 27.3}, "CCSD(T) against ωB97M-V": {"on_each_member's_sign": {"agree": 3, "disagree": 0}, "on_each_pair's_order": {"agree": 2, "disagree": 0, "too_close_to_tell": 1}, "mean_difference": 0.217, "mean_absolute_difference_as_percent_of_the_mean_size": 1.9, "mean_absolute_difference_in_changes_between_members_as_percent_of_their_mean_size": 27.3}}}, {"quantity": "the threshold at 0 K of dissociative attachment, with the electron on what remains, in eV", "methods_and_checks": ["A threshold is the least energy that an electron has to bring for the parts at rest, with no barrier or resonance calculated, and a negative one means that the step gives out energy. Single points in PySCF, in a triple-zeta basis with diffuse functions (quadruple zeta for CCSD(T)), on ωB97X-D3(BJ) structures, with a shared spin–orbit shift and, unless the value is vertical, zero-point energy. A member may never have been made. Each ion has the lowest form that any start reached. Other isomers weren't searched for, and may lie lower. Thresholds of attachment aren't checked against measurements."], "members": [{"member": "e⁻ + Al(OH) → Al⁻ + OH", "ωB97M-V": 5.36, "PBE0-D3(BJ)": 4.89, "r²SCAN-D4": 4.87, "B2GP-PLYP-D3(BJ)": 5.28, "CCSD(T)": 5.19}, {"member": "e⁻ + AlMe2(OH) → AlMe2⁻ + OH", "ωB97M-V": 4.75, "PBE0-D3(BJ)": 4.59, "r²SCAN-D4": 4.7, "B2GP-PLYP-D3(BJ)": 4.79, "CCSD(T)": 4.68}], "agreement": {"margin": 0.05, "all methods": {"on_each_member's_sign": {"agree": 2, "disagree": 0}, "on_each_pair's_order": {"agree": 1, "disagree": 0}}, "PBE0-D3(BJ) against ωB97M-V": {"on_each_member's_sign": {"agree": 2, "disagree": 0}, "on_each_pair's_order": {"agree": 1, "disagree": 0}, "mean_difference": -0.315, "mean_absolute_difference_as_percent_of_the_mean_size": 6.2, "mean_absolute_difference_in_changes_between_members_as_percent_of_their_mean_size": 50.8}, "r²SCAN-D4 against ωB97M-V": {"on_each_member's_sign": {"agree": 2, "disagree": 0}, "on_each_pair's_order": {"agree": 1, "disagree": 0}, "mean_difference": -0.27, "mean_absolute_difference_as_percent_of_the_mean_size": 5.3, "mean_absolute_difference_in_changes_between_members_as_percent_of_their_mean_size": 72.1}, "B2GP-PLYP-D3(BJ) against ωB97M-V": {"on_each_member's_sign": {"agree": 2, "disagree": 0}, "on_each_pair's_order": {"agree": 1, "disagree": 0}, "mean_difference": -0.02, "mean_absolute_difference_as_percent_of_the_mean_size": 1.2, "mean_absolute_difference_in_changes_between_members_as_percent_of_their_mean_size": 19.7}, "CCSD(T) against ωB97M-V": {"on_each_member's_sign": {"agree": 2, "disagree": 0}, "on_each_pair's_order": {"agree": 1, "disagree": 0}, "mean_difference": -0.12, "mean_absolute_difference_as_percent_of_the_mean_size": 2.4, "mean_absolute_difference_in_changes_between_members_as_percent_of_their_mean_size": 16.4}}}]}